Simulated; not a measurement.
{"formula": "AlSb", "space_group": "F-43m", "property": "a dopant's or impurity's charge states, levels and formation energy", "of": {"defect": "Si on Al's site"}, "series": ["Guests on Al's site in AlSb (F-43m)", "Si on Al's site in different crystals"], "results": {"r²SCAN+rVV10": {"method": {"name": "r²SCAN+rVV10 supercell at one k-point, searched from several starting structures in PBEsol, corrected for its size, and set against HSE06's band edges, with the energies of the states that are stable or nearly so from a larger supercell of 128 atoms at four k-points", "program": "VASP 6.6.1 for the supercells and the alignment of the band edges, and our DFT code for the host's permittivities, gap in HSE06 and competing phases, with our own scripts for the search, the relaxations and the size correction", "known_error": "As it's run here, 16 levels of single donors were 0.12 eV from measured ones on average, or 39% of their mean depth. It gave no value for 4 more, which may be the harder ones. The tests of the method as it's run here weren't blind: the calculation, and our rules for which values count, were refined after results on those cases had been seen, though nothing was fitted to them. With earlier builds and no larger supercell, a blind test missed our pass mark on 20 donors, whose depths were 0.15 eV from measured ones on average (75% of the mean depth). Formation energies were checked only for 8 interstitial 3d metals in Si, and were 0.43 eV (16%) from measured ones on average, and mostly too low.", "formation_energies": "They are VASP's, all raised by 0.01 eV, which is our DFT code's difference from it on single points at a charge of +1, each with its own elements. That is because VASP's PAW files here are lighter."}, "values": {"host_band_gap_in_HSE06_eV": 1.76, "stable_charges": null, "transition_levels": [{"charges": "+1/0", "above_valence_band_eV": null, "below_conduction_band_eV": null}, {"charges": "0/-1", "above_valence_band_eV": null, "below_conduction_band_eV": null}], "formation_energy_with_fermi_level_at_valence_band_top_eV": {"+1": -0.01, "0": null, "-1": 3.03, "-2": 5.18}, "formation_energy_with_fermi_level_in_mid_gap_eV": null, "growth_for_these_energies": {"favours_the_defect": "most", "chemical_potentials_from_elements_at_0_K_eV": {"Si": 0.0, "Al": -0.48}, "in_equilibrium_with": ["elemental Sb", "elemental Si"]}, "unpaired_electrons": {"+1": 0, "0": 1, "-1": 0}}, "bader_charges": {"method": "Bader's partition of r²SCAN+rVV10's density in our DFT code, on VASP's structures and spins, in units of e. They are usually much smaller than formal charges.", "by_the_cell's_charge": {"+1": {"guest": 0.21, "atom_that_it_replaces": 1.84, "nearest_neighbours": [{"element": "Sb", "count": 4, "mean_charge": -1.29, "in_the_perfect_crystal": -1.84}]}, "−1": {"guest": 0.1, "atom_that_it_replaces": 1.84, "nearest_neighbours": [{"element": "Al", "count": 3, "mean_charge": 1.81, "in_the_perfect_crystal": 1.84}, {"element": "Sb", "count": 3, "mean_charge": -1.44, "in_the_perfect_crystal": -1.84}]}}}, "second_code": {"method": "Our DFT code repeated the stable states in r²SCAN+rVV10 as single points on VASP's structures and spins, with its own PAW files and its own energies of the elements. It then searched each for a lower electronic state, with the spin free and the atoms held. The structures, the band edges, any change in a larger supercell and any hydrogen-like estimate are taken from the first calculation, so those aren't checked. For a localised carrier only the closed shell at its structure was repeated, since its energy is taken from that.", "search_by_charge": {"+1": "It found no state more than 0.05 eV lower.", "−1": "It found no state more than 0.05 eV lower."}}}, "HSE06": {"method": {"name": "HSE06 supercell at one k-point, with the atoms relaxed from where r²SCAN+rVV10 left them after a search in PBEsol, and corrected for its size, with r²SCAN+rVV10's changes of energy in a larger supercell of 128 atoms at four k-points", "program": "Our DFT code, after the semilocal runs in VASP 6.6.1, with our own scripts for the search, the relaxations and the size correction", "known_error": "As it's run here, 19 levels of single donors were 0.10 eV from measured ones on average, or 32% of their mean depth. It gave no value for 1 more, which may be the harder ones. The tests of the method as it's run here weren't blind: the calculation, and our rules for which values count, were refined after results on those cases had been seen, though nothing was fitted to them. With an earlier build of VASP, no larger supercell and the atoms held, a blind test missed our pass mark on 20 donors, whose depths were 0.13 eV from measured ones on average (59% of the mean depth)."}, "values": {"host_band_gap_eV": 1.76, "stable_charges": [1, 0, -1], "transition_levels": [{"charges": "+1/0", "above_valence_band_eV": 1.42, "below_conduction_band_eV": 0.33}, {"charges": "0/-1", "above_valence_band_eV": 1.54, "below_conduction_band_eV": 0.21}]}}, "DD-RSH-CAM": {"method": {"name": "DD-RSH-CAM supercell at one k-point, with the atoms relaxed from where r²SCAN+rVV10 left them after a search in PBEsol, and corrected for its size, with r²SCAN+rVV10's changes of energy in a larger supercell of 128 atoms at four k-points", "program": "Our DFT code, after the semilocal runs in VASP 6.6.1, with our own scripts for the search, the relaxations and the size correction", "known_error": "As it's run here, 20 levels of single donors were 0.15 eV from measured ones on average, or 50% of their mean depth, and mostly too deep. The tests of the method as it's run here weren't blind: the calculation, and our rules for which values count, were refined after results on those cases had been seen, though nothing was fitted to them. With an earlier build of VASP, no larger supercell and the atoms held, a blind test missed our pass mark on 17 donors, whose depths were 0.19 eV from measured ones on average (79% of the mean depth)."}, "values": {"host_band_gap_eV": 1.79, "stable_charges": [1, 0, -1], "transition_levels": [{"charges": "+1/0", "above_valence_band_eV": 1.42, "below_conduction_band_eV": 0.37}, {"charges": "0/-1", "above_valence_band_eV": 1.55, "below_conduction_band_eV": 0.24}]}}}, "formation_energy_from_the_elements_in_mid_gap": {"about": "The guest comes from its element at 0 K, and any atom that it replaces returns to its own, so no compound limits their chemical potentials. The Fermi level is in the middle of HSE06's gap, and each method has its own lowest charge there. The elements have r²SCAN's structures and magnetic orders in each method, but for weak moments and moves worth under 0.05 eV, and any change that r²SCAN found in a larger supercell is added in each. Unless it's noted otherwise, the r²SCAN and rev-vdW-DF2 values are VASP's, shifted by our DFT code's difference from it on single points in r²SCAN. The HSE06 value comes from the same code and supercells as its levels, with no dispersion forces. The rev-vdW-DF2 value comes from single points in VASP on r²SCAN's structures and spins, at each charge within 0.5 eV of the lowest in r²SCAN. HSE06's and rev-vdW-DF2's formation energies haven't been checked against measurements.", "r²SCAN+rVV10": {"no_value": "It isn't settled in this method."}, "HSE06": {"program": "our DFT code", "charge": 1, "energy_eV": 1.44, "by_charge_with_fermi_level_at_valence_band_top_eV": {"+1": 0.57, "0": 1.99, "−1": 3.53}}, "rev-vdW-DF2": {"no_value": "It isn't settled in this method."}}, "explaining_quantities": {"about": "These are for the first supercell, and the charges that came out stable, except those whose energy is only an estimate. Each functional relaxes from the last one's structure, and stops once it's predicted to gain under 8 meV more (16 in r²SCAN, after its first step), so distances may be a few hundredths of an Å off its own minimum, or still the last one's. One k-point can split bonds that should be equal, by as much as 6% for a soft centre in a narrow gap, and so a splitting of that size doesn't show a real distortion. A guest's move off its site may be false too. Orbitals are Kohn–Sham ones at the supercell's one k-point, which misses the band edges, and count from that functional's own valence-band top with no correction for the cell's charge, so they aren't transition levels. The nearest atoms needn't all be bonded.", "host_band_edges_on_r²SCAN+rVV10's_structure_with_the_mean_potentials_aligned": {"r²SCAN+rVV10": {"valence_band_top_eV": 0.0, "conduction_band_bottom_eV": 1.42}, "HSE06": {"valence_band_top_eV": -0.26, "conduction_band_bottom_eV": 1.49}}, "host_static_permittivity_in_r²SCAN_principal_values": [11.5, 11.5, 11.5], "r²SCAN+rVV10": {"moments_and_shares": "within VASP's atomic spheres", "nearest_atoms_of_the_replaced_atom_Å": {"Sb": [2.67, 2.67, 2.67, 2.67]}, "by_charge": {"+1": {"is_settled": false, "no_atom_moved_in_this_functional": true, "nearest_atoms_Å": {"Sb": [2.63, 2.63, 2.63, 2.63]}, "guest_off_its_site_Å": 0.01, "largest_move_of_a_host_atom_Å": 0.04, "the_cell's_moment_μB": 0, "highest_filled_orbital": {"eV": -0.15, "percent_on_the_guest": 0}, "lowest_empty_orbital": {"eV": 1.31, "percent_on_the_guest": 28}}, "0": {"is_settled": false, "nearest_atoms_Å": {"Sb": [2.65, 2.66, 2.68, 2.68]}, "guest_off_its_site_Å": 0.1, "largest_move_of_a_host_atom_Å": 0.1, "percent_of_the_trapped_carrier_on_the_guest": 29}, "-1": {"is_settled": false, "nearest_atoms_Å": {"Sb": [2.66, 2.66, 2.67], "Al": [3.11, 3.12, 3.18]}, "guest_off_its_site_Å": 1.75, "largest_move_of_a_host_atom_Å": 0.41, "the_cell's_moment_μB": 0, "highest_filled_orbital": {"eV": 0.09, "percent_on_the_guest": 24}, "lowest_empty_orbital": {"eV": 1.66, "percent_on_the_guest": 18}}}}, "HSE06": {"moments_and_shares": "Hirshfeld's and Voronoi's, in our DFT code", "nearest_atoms_of_the_replaced_atom_Å": {"Sb": [2.67, 2.67, 2.67, 2.67]}, "by_charge": {"+1": {"no_atom_moved_in_this_functional": true, "nearest_atoms_Å": {"Sb": [2.63, 2.63, 2.63, 2.63]}, "guest_off_its_site_Å": 0.01, "largest_move_of_a_host_atom_Å": 0.04, "the_cell's_moment_μB": 0, "highest_filled_orbital": {"eV": -0.2, "percent_on_the_guest": 1}, "lowest_empty_orbital": {"eV": 1.69, "percent_on_the_guest": 16}}, "0": {"no_atom_moved_in_this_functional": true, "nearest_atoms_Å": {"Sb": [2.65, 2.66, 2.66, 2.66]}, "guest_off_its_site_Å": 0.07, "largest_move_of_a_host_atom_Å": 0.07, "the_cell's_moment_μB": 1, "moment_on_the_guest_μB": 0.17, "highest_filled_orbital": {"eV": 1.26, "percent_on_the_guest": 17}, "lowest_empty_orbital": {"eV": 1.86, "percent_on_the_guest": 15}}, "-1": {"nearest_atoms_Å": {"Sb": [2.64, 2.64, 2.65], "Al": [3.13, 3.14, 3.19]}, "guest_off_its_site_Å": 1.71, "largest_move_of_a_host_atom_Å": 0.44, "the_cell's_moment_μB": 0, "highest_filled_orbital": {"eV": 0.1, "percent_on_the_guest": 24}, "lowest_empty_orbital": {"eV": 2.0, "percent_on_the_guest": 12}}}}, "DD-RSH-CAM": {"moments_and_shares": "Hirshfeld's and Voronoi's, in our DFT code", "nearest_atoms_of_the_replaced_atom_Å": {"Sb": [2.67, 2.67, 2.67, 2.67]}, "by_charge": {"+1": {"no_atom_moved_in_this_functional": true, "nearest_atoms_Å": {"Sb": [2.63, 2.63, 2.63, 2.63]}, "guest_off_its_site_Å": 0.01, "largest_move_of_a_host_atom_Å": 0.04, "the_cell's_moment_μB": 0, "highest_filled_orbital": {"percent_on_the_guest": 1}, "lowest_empty_orbital": {"eV": 1.73, "percent_on_the_guest": 15}}, "0": {"no_atom_moved_in_this_functional": true, "nearest_atoms_Å": {"Sb": [2.65, 2.66, 2.66, 2.66]}, "guest_off_its_site_Å": 0.07, "largest_move_of_a_host_atom_Å": 0.07, "the_cell's_moment_μB": 1, "moment_on_the_guest_μB": 0.17, "highest_filled_orbital": {"eV": 1.21, "percent_on_the_guest": 17}, "lowest_empty_orbital": {"eV": 1.89, "percent_on_the_guest": 14}}, "-1": {"nearest_atoms_Å": {"Sb": [2.64, 2.64, 2.65], "Al": [3.13, 3.13, 3.19]}, "guest_off_its_site_Å": 1.72, "largest_move_of_a_host_atom_Å": 0.46, "the_cell's_moment_μB": 0, "highest_filled_orbital": {"eV": 0.07, "percent_on_the_guest": 23}, "lowest_empty_orbital": {"eV": 2.04, "percent_on_the_guest": 12}}}}}, "structure": {"host": {"relaxed_in": "r²SCAN+rVV10", "relaxed_by": "our DFT code", "cell": {"a": 6.158}, "sites": [["Al", "4a", 0, 0, 0], ["Sb", "4c", 0.25, 0.25, 0.25]], "starting_structure": "a measured one from the Crystallography Open Database"}, "defect_in_r²SCAN+rVV10": {"supercell_vectors_Å": [[9.237, 0.0, -9.237], [0.0, 9.237, -9.237], [9.237, 9.237, 0.0]], "the_16_nearest_atoms_from_the_guest_by_charge_Å": {"+1, not settled": [["Sb", 1.51, -1.52, -1.52], ["Sb", -1.52, -1.53, 1.51], ["Sb", 1.52, 1.51, 1.52], ["Sb", -1.52, 1.51, -1.53], ["Al", -3.08, 0.02, 3.08], ["Al", 3.08, 3.08, -0.03], ["Al", 3.08, 0.02, -3.08], ["Al", -3.09, 3.08, 0.02], ["Al", 0.03, 3.07, -3.09], ["Al", -0.03, 3.08, 3.08], ["Al", 3.08, -3.09, 0.03], ["Al", 3.08, -0.04, 3.09], ["Al", 0.03, -3.09, 3.08], ["Al", -3.08, -3.09, -0.04], ["Al", -0.03, -3.09, -3.08], ["Al", -3.09, -0.04, -3.09]], "0, not settled": [["Sb", -1.48, 1.62, -1.48], ["Sb", 1.51, 1.59, 1.5], ["Sb", 1.64, -1.42, -1.57], ["Sb", -1.58, -1.42, 1.63], ["Al", 0.05, -2.98, -3.06], ["Al", -3.07, -2.98, 0.05], ["Al", -3.04, 0.08, -3.04], ["Al", 3.12, -2.98, 0.0], ["Al", 0.0, -2.99, 3.12], ["Al", 3.08, 0.07, 3.08], ["Al", 0.04, 3.16, -3.05], ["Al", -3.05, 3.16, 0.04], ["Al", 3.08, 3.15, 0.0], ["Al", 0.0, 3.15, 3.08], ["Al", 3.14, 0.1, -3.09], ["Al", -3.1, 0.1, 3.14]], "-1, not settled": [["Sb", -0.6, -0.52, 2.54], ["Sb", 2.54, -0.5, -0.59], ["Sb", -0.52, 2.57, -0.52], ["Al", 1.0, -2.04, -2.12], ["Al", -2.13, -2.06, 0.99], ["Al", -2.11, 1.1, -2.12], ["Sb", -0.54, -3.56, -0.55], ["Sb", -3.63, -0.47, -0.55], ["Sb", -0.54, -0.46, -3.64], ["Sb", 2.28, 2.39, 2.27], ["Al", 0.99, -2.03, 4.07], ["Al", 4.08, -2.02, 0.99], ["Al", -2.08, 1.07, 4.09], ["Al", 1.02, 4.11, -2.08], ["Al", -2.07, 4.12, 1.01], ["Al", 4.1, 1.07, -2.09]]}}}, "notes": {"on all the methods": ["Charges from +1 to −3 were calculated, in a supercell of 54 atoms whose images lie 13.1 Å apart. There, at one mean-value k-point, away from Γ, VASP relaxed 56 defect structures with PBEsol, and then, with r²SCAN+rVV10, the best at each charge that the defect held. A relaxation stops, often at its first step in the second functional, once it is predicted to gain under 4 meV more in the first or 8 meV in the second (16 after its first step), and that gain is counted. One that runs out of steps may have up to 50 meV left. The size correction (after Kumagai and Oba) uses a static permittivity of 11.5. Of the structures in PBEsol, 32 began from random distortions, at charges of +1, 0, −1 and −2, and nine of these came to no usable end. Where PBEsol left other forms near the best there, the lowest few were relaxed in r²SCAN+rVV10 too. Last, six in PBEsol began from the best structure of a nearby charge. That stage found no clearly lower state that is counted.", "Only the nearest neighbours are listed, so longer bonds may be left out.", "Every value leaves out spin–orbit coupling, which in r²SCAN+rVV10 narrows the host's gap by 0.21 eV (14%).", "The host was relaxed with its symmetry kept. On a coarser k-mesh that both codes took, VASP's gap with the supercell's PAW files differs from our DFT code's in HSE06 by +0.052 eV (+3.0%), and in DD-RSH-CAM by +0.204 eV (+11.4%). The conduction-band bottom is set by our DFT code's gap, so depths below it from VASP's cells would change by as much against VASP's own.", "DD-RSH-CAM's share of exact exchange comes from the electronic permittivity in r²SCAN, and wasn't made self-consistent. Fitted to the screening in the random-phase approximation on r²SCAN's bands, its inverse range is 1.14 Å⁻¹.", "The search can still miss a lower structure. In 91 settled defects of a random sample, twelve further random starting structures at each charge that they held lowered the least energy at some Fermi level by over 0.1 eV in 11, in r²SCAN's first supercell. The median of those falls was 0.4 eV (17% of the gap), and the largest 1.9 eV. Counting unstable charges too, 27 of 424 states fell by over 0.1 eV. This record's values include no such further random structures.", "To scale any error here, 0.1 eV is 5.7% of this crystal's gap in HSE06. The tests and other runs of ours that the methods' notes cite mostly used earlier builds of the programs."], "on r²SCAN+rVV10": ["Unless it is said below, a deep level stays put while those edges move, so its depth changes by that edge's shift.", "With r²SCAN+rVV10, VASP also relaxed the states that are stable or nearly so in a larger supercell, of 128 atoms whose images lie 17.4 Å apart, and corrected them likewise. That changed their energies by −0.02 eV at +1, +0.06 eV at 0, +0.05 eV at 0 with the electron trapped and +0.03 eV at −1. In that cell they and the perfect crystal were last relaxed with four k-points in place of one, which by itself changed their energies by up to 0.03 eV, except that a state with a trapped or a widely spread carrier kept one, and takes that change from a state without it. The results include those changes, while the structures and the relaxation that follows a capture are the first cell's. Any other charge takes the change of the nearest one that was repeated without a trapped carrier. Counting from the valence-band top, the first cell alone gave (+1/0) at 1.24 eV; (0/−1) unsettled at 1.75 eV. Not all of that is settled.", "The charges' crossing (+1/−1) lies 1.52 eV above the valence-band top.", "At a charge of +1, it has 4 Sb at 2.63 Å, where Al had 4 Sb at 2.67 Å. At a charge of −1, it has 3 Sb at 2.66 Å and 3 Al at 3.11 to 3.18 Å, where Al had 4 Sb at 2.67 Å (of which 1 Sb is now 4.01 Å away), and lies 1.8 Å off the site. At a charge of 0 the defect has the localised electron. 29% of its orbital is on one Si, with 39% in all on three Sb nearby. The Si's 4 bonds to Sb, of 2.63 Å, lengthen by between 0.02 and 0.05 Å.", "The following capture's numbers are only for information, and aren't settled, since the energy of one of its two charges isn't. At a charge of 0 the defect can capture a hole from the valence-band top, which frees 1.31 eV. The atoms then move, by 2.8 amu^½ Å in mass-weighted distance, and give 0.19 eV to phonons, so the emission peaks at 1.11 eV. Of that relaxation, 0.02 eV is the correction for the cell's size, mostly for the ions' polarisation beyond it. The motion and its forces are only those within the cell. By the forces that set off that motion, the phonons' mean energy is 28 meV, and so the Huang–Rhys factor is 6.9. That makes the band 0.17 eV wide at half its height in the cold, and 0.25 eV at 300 K. The two states' parabolas cross 1.6 eV up, which is the classical barrier to capture without light. Any error in HSE06's gap passes into these energies.", "At a charge of 0 the electron is loosely trapped. In our tests such ones came out up to 1.1 eV deeper than in HSE06, so that charge's energy and levels aren't settled. That charge may be the lowest in mid-gap, so the energy there isn't settled.", "These numbers aren't settled, and are only for information. The charges that came out stable are +1, 0 and −1. With the Fermi level at the valence-band top, the formation energy came out at 1.29 eV at a charge of 0. A localised carrier's energy is from an orbital of the distorted cell without it, and moves with its band edge from r²SCAN to HSE06. Counted from the valence-band top, the runs put the level (+1/0) at 1.31 eV and the level (0/−1) at 1.73 eV. In mid-gap the formation energy came out at 0.86 eV.", "With the Fermi level at the valence-band top, the formation energy is 7.73 eV at a charge of −3. By these runs that charge is never stable, and in a larger cell the defect may not keep it.", "With the Fermi level less than 0.01 eV above the valence-band top its energy is below zero, so it would form until it had pushed the Fermi level back.", "The chemical potentials rest on energies at 0 K in r²SCAN+rVV10, by our DFT code, of the elements, the host and any competing phases, each relaxed within its symmetry and searched for lower magnetic states in small cells. Those phases were picked from lists of known and predicted crystals by earlier calculations and learned potentials' estimates, so one may have been missed. Unmeasured cells that seem to be only the host with a little of the guest weren't counted."], "on HSE06": ["Our DFT code then relaxed the perfect cell and six of the defect's structures in HSE06, on the same lattice but without dispersion forces. The perfect cell's atoms hardly moved. The valence-band top is the perfect cell's highest level, moved by HSE06's step from its k-point to the true top, and the gap of 1.8 eV is HSE06's by our DFT code.", "At each structure's end our DFT code searched for a lower electronic state, with the net spin free. The atoms were held in that search, so it can miss a state that is lower only once they have moved. For the states that count it found none more than 0.03 eV lower.", "With r²SCAN+rVV10, VASP also relaxed the states that are stable or nearly so in a larger supercell, of 128 atoms whose images lie 17.4 Å apart, and corrected them likewise. That changed their energies by −0.02 eV at +1, +0.05 eV at 0 and +0.03 eV at −1. In that cell they and the perfect crystal were last relaxed with four k-points in place of one, which by itself changed their energies by up to 0.03 eV, except that a state with a trapped or a widely spread carrier kept one, and takes that change from a state without it. HSE06 wasn't run in that cell, and its energies at those charges are given the same changes. Any other charge takes the change of the nearest one that was repeated without a trapped carrier. Where its own electron is spread and not trapped, that state takes the change of the one without it.", "Counting from the valence-band top, the study from r²SCAN+rVV10's energies, in the same gap, has (+1/0) at 1.31 eV; (0/−1) unsettled at 1.73 eV. That study's energy at a charge of 0 isn't plain r²SCAN's, whose self-interaction tends to spread a carrier. The trapped electron's energy is taken from its orbital, as calculated in the same structure without that carrier. Not all of that study's levels are settled.", "At a charge of +1, it has 4 Sb at 2.63 Å, where Al had 4 Sb at 2.67 Å. At a charge of 0, with one unpaired electron and 53% of the atoms' spin on one Si and three Sb, it has 4 Sb at 2.66 Å, where Al had 4 Sb at 2.67 Å. At a charge of −1, it has 3 Sb at 2.64 Å and 3 Al at 3.13 to 3.19 Å, where Al had 4 Sb at 2.67 Å (of which 1 Sb is now 3.94 Å away), and lies 1.7 Å off the site.", "The defect's own relaxation in HSE06 gained 0.00 eV at +1, 0.00 eV at 0, 0.01 eV at −1, 0.01 eV at −2 and 0.01 eV at −3. With self-interaction taken out, the study in r²SCAN traps an electron 0.45 eV from the conduction-band bottom, at a charge of 0. Methods can differ by half an eV or more on such a carrier, even on one structure.", "Of that relaxation, 0.02 eV is the correction for the cell's size, mostly for the ions' polarisation beyond it. The motion and its forces are only those within the cell. By the forces that set off that motion, the phonons' mean energy is 30 meV, and so the Huang–Rhys factor is 5.0. That makes the band 0.16 eV wide at half its height in the cold, and 0.22 eV at 300 K. The two states' parabolas cross 2.7 eV up, which is the classical barrier to capture without light. Any error in HSE06's gap passes into these energies. Stiff modes rule the phonons' mean energy, so the Huang–Rhys factor is a lower bound. This hybrid's light, as it's calculated here, wasn't checked against measurement. This capture's relaxation rests on one k-point in the first supercell, and has no usable check on more. ", "The charge 0 is stable by only 0.06 eV, which is within this method's error, so it may not be stable at all."], "on DD-RSH-CAM": ["Our DFT code then relaxed the perfect cell and six of the defect's structures in DD-RSH-CAM, on the same lattice but without dispersion forces. The perfect cell's atoms hardly moved. The valence-band top is the perfect cell's highest level, moved by DD-RSH-CAM's step from its k-point to the true top, and the gap of 1.8 eV is DD-RSH-CAM's by our DFT code. DD-RSH-CAM's share of exact exchange falls from 100% at short range to 10% at long range, which is the inverse of the crystal's electronic permittivity, and is half way between at 0.4 Å.", "At each structure's end our DFT code searched for a lower electronic state, with the net spin free. The atoms were held in that search, so it can miss a state that is lower only once they have moved. For the states that count it found none more than 0.03 eV lower.", "With r²SCAN+rVV10, VASP also relaxed the states that are stable or nearly so in a larger supercell, of 128 atoms whose images lie 17.4 Å apart, and corrected them likewise. That changed their energies by −0.02 eV at +1, +0.05 eV at 0 and +0.03 eV at −1. In that cell they and the perfect crystal were last relaxed with four k-points in place of one, which by itself changed their energies by up to 0.03 eV, except that a state with a trapped or a widely spread carrier kept one, and takes that change from a state without it. DD-RSH-CAM wasn't run in that cell, and its energies at those charges are given the same changes. Any other charge takes the change of the nearest one that was repeated without a trapped carrier. Where its own electron is spread and not trapped, that state takes the change of the one without it.", "Counting from the valence-band top, the study from r²SCAN+rVV10's energies, in HSE06's gap of 1.8 eV, has (+1/0) at 1.31 eV; (0/−1) unsettled at 1.73 eV. That puts (+1/0) 0.45 eV below HSE06's conduction-band bottom. That study's energy at a charge of 0 isn't plain r²SCAN's, whose self-interaction tends to spread a carrier. The trapped electron's energy is taken from its orbital, as calculated in the same structure without that carrier. Not all of that study's levels are settled.", "At a charge of +1, it has 4 Sb at 2.63 Å, where Al had 4 Sb at 2.67 Å. At a charge of 0, with one unpaired electron and 52% of the atoms' spin on one Si and three Sb, it has 4 Sb at 2.66 Å, where Al had 4 Sb at 2.67 Å. At a charge of −1, it has 3 Sb at 2.64 Å and 3 Al at 3.13 to 3.19 Å, where Al had 4 Sb at 2.67 Å (of which 1 Sb is now 3.92 Å away), and lies 1.7 Å off the site.", "The defect's own relaxation in DD-RSH-CAM gained 0.00 eV at +1, 0.00 eV at 0, 0.01 eV at −1, 0.01 eV at −2 and 0.01 eV at −3. With self-interaction taken out, the study in r²SCAN traps an electron 0.45 eV from the conduction-band bottom, at a charge of 0. Methods can differ by half an eV or more on such a carrier, even on one structure.", "Of that relaxation, 0.02 eV is the correction for the cell's size, mostly for the ions' polarisation beyond it. The motion and its forces are only those within the cell. By the forces that set off that motion, the phonons' mean energy is 30 meV, and so the Huang–Rhys factor is 4.9. That makes the band 0.16 eV wide at half its height in the cold, and 0.22 eV at 300 K. The two states' parabolas cross 2.8 eV up, which is the classical barrier to capture without light. Any error in DD-RSH-CAM's gap passes into these energies. Stiff modes rule the phonons' mean energy, so the Huang–Rhys factor is a lower bound. This hybrid's light, as it's calculated here, wasn't checked against measurement. This capture's relaxation rests on one k-point in the first supercell, and has no usable check on more. ", "The charge 0 is stable by only 0.07 eV, which is within this method's error, so it may not be stable at all."]}, "run_times": ["HSE06 single point, with a search for lower states, in our DFT code (54 atoms): 125 s on 8 vCPUs (AMD EPYC).", "HSE06 relaxation, with a search for lower states, in our DFT code (54 atoms): 87 s on 8 vCPUs (AMD EPYC).", "HSE06 band edges of the host in our DFT code (2 atoms): 5 s on 16 vCPUs (AMD EPYC).", "HSE06 relaxation, with a search for lower states, in our DFT code, 6 runs (54 atoms): 11 to 22 s each on one H200.", "DD-RSH-CAM single point, with a search for lower states, in our DFT code (54 atoms): 146 s on 8 vCPUs (AMD EPYC).", "DD-RSH-CAM relaxation, with a search for lower states, in our DFT code (54 atoms): 109 s on 8 vCPUs (AMD EPYC).", "DD-RSH-CAM band edges of the host in our DFT code (2 atoms): 6 s on 16 vCPUs (AMD EPYC).", "DD-RSH-CAM relaxation, with a search for lower states, in our DFT code, 6 runs (54 atoms): 16 to 22 s each on one H200.", "HSE06 single point, with a search for lower states, in our DFT code (54 atoms): 8 s on one H200.", "DD-RSH-CAM single point, with a search for lower states, in our DFT code (54 atoms): 10 s on one H200.", "HSE06 single point of a reference in our DFT code, 2 runs (1 to 2 atoms): 7 to 11 s each on 8 vCPUs (AMD EPYC).", "r²SCAN+rVV10 single point, with a search for lower states, in our DFT code, 4 runs (54 atoms): 27 to 67 s each on 8 vCPUs (AMD EPYC, Intel Xeon).", "r²SCAN+rVV10 single point of a reference in our DFT code, 2 runs (1 to 2 atoms): 4 to 13 s each on 8 vCPUs (Intel Xeon)."]}